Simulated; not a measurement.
{"formula": "Cu2RhGa", "space_group": "P4/mmm", "property": "relaxed structure and formation energy", "method": {"name": "r²SCAN", "program": "dft", "known_error": "On alloys and other crystals with few anions or none in our tests, it missed measured formation enthalpies by 0.05 eV per atom and volumes by 1.5% on average. Its competing phases and elements may have used any of our builds. Put on one zero, their energies agreed within 0.13 meV per atom in nine of ten, but about one magnetic run in fifty ended in another state."}, "notes": ["A learned potential took the relaxation's first steps, and DFT finished it. No distortion of lower symmetry was looked for, except any that an order of spins or orbitals brings, so the crystal may be unstable against one.", "The hull is built from a list of measured and predicted phases of these elements, in the same method. Most of those were relaxed by a learned potential and then loosely by DFT, which in a few left the potential's cell as it was.", "In our tests the cohesive energies of 22 transition metals missed by 0.4 eV per atom on average, and a compound carries its elements' errors in proportion.", "The states at the Fermi level are averaged over about 0.1 eV.", "The formation energy is relative to fcc Cu, fcc Rh and α-Ga.", "Our list of phases has no other structure of this formula, so none was compared."], "structure": {"cell": {"a": 3.597, "c": 3.911}, "sites": [["Cu", "2e", 0, 0.5, 0.5], ["Rh", "1a", 0, 0, 0], ["Ga", "1c", 0.5, 0.5, 0]], "relaxed_in": "r²SCAN", "before_relaxation": {"source": "a calculated one from the Alexandria database", "space_group": "P4/mmm", "cell": {"a": 3.647, "c": 3.952}, "sites": [["Cu", "2e", 0, 0.5, 0.5], ["Rh", "1a", 0, 0, 0], ["Ga", "1c", 0.5, 0.5, 0]]}}, "values": {"formation_energy_eV_per_atom": -0.331, "energy_above_hull_meV_per_atom": 33, "cohesive_energy_eV_per_atom": 4.35, "band_gap_eV": 0.0, "states_at_fermi_level_per_eV_per_atom": 0.2, "unenhanced_sommerfeld_coefficient_mJ_per_K2_per_mol_of_atoms": 0.48, "density_g_per_cm3": 9.84, "volume_Å3_per_atom": 12.65, "magnetic_order": "none", "dimensions_of_bonding": 3, "is_polar": false, "nearest_neighbours_Å": {"Cu–Cu": 2.54, "Rh–Ga": 2.54}, "neighbours": {"Cu": "4 Cu at 2.54 Å, 4 Rh at 2.66 Å and 4 Ga at 2.66 Å [cuboctahedron]", "Rh": "4 Ga at 2.54 Å and 8 Cu at 2.66 Å [cuboctahedron]", "Ga": "4 Rh at 2.54 Å and 8 Cu at 2.66 Å [cuboctahedron]"}, "shortest_distances_of_other_pairs_Å": {"Rh–Rh": 3.6, "Ga–Ga": 3.6}, "lowest_mixture_of_other_formulas": [{"formula": "RhGa", "space_group": "Pm-3m", "share_of_atoms": 0.5, "formation_energy_eV_per_atom": -0.727, "structure_is_from": "the Materials Project"}, {"formula": "Cu", "share_of_atoms": 0.5}], "energy_above_that_mixture_meV_per_atom": 33}, "notes_on_the_results": {"notes": ["No lower state came from starting with parallel spins.", "Its electrons could fill whole bands, but these overlap the next by at least 1.51 eV."]}, "run_times": {"relaxation_and_ground_state": ["The learned potential PET-MAD, first guess at the structure, which DFT may not use (4 atoms): 11 s on 4 vCPUs (Intel Xeon).", "r²SCAN single point, 4 runs (4 atoms): from 7 s (192 k-points, spin-polarised) to 11 s (588 k-points, spin-polarised, light settings) on 4 vCPUs (Intel Xeon), summing to 33 s.", "r²SCAN relaxation (4 atoms, 700 k-points, 5 steps): 22 s on 4 vCPUs (Intel Xeon).", "r²SCAN relaxation (4 atoms, 4,056 k-points, 5 steps): 10 s on 16 vCPUs (AMD EPYC).", "r²SCAN single point with band energies (4 atoms, 864 k-points, bands at 370 k-points): 12 s on 4 vCPUs (Intel Xeon).", "Together these used 7.9 vCPU-minutes."]}}